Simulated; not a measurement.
{"formula": "ZnSiN2", "space_group": "Pna2_1", "property": "relaxed structure and ground state", "method": {"name": "r²SCAN", "program": "ABINIT 10.8.3", "in_general": "The crystal is relaxed with density functional theory in ABINIT, a plane-wave PAW code, using r²SCAN, a meta-GGA functional, with spin. DFT starts from a learned potential's guess (PET-MAD or PET-OMat) where that lies near the starting structure, and from the starting structure too where the guess goes far. A few collinear magnetic orders are tried wherever a moment survives, and the relaxation keeps the starting symmetry unless such an order lowers it. All this is at 0 K, for perfectly ordered crystals, without zero-point energy, spin–orbit coupling, a Hubbard U or long-range dispersion forces. ABINIT's PAW files are the JTH set, which was made with PBE.", "caveats": ["With this program's PAW files, the formation energies of some oxides, nitrides and fluorides lay 0.04 to 0.07 eV per atom from another program's in tests."]}, "structure": {"cell": {"a": 5.229, "b": 6.251, "c": 5.019}, "sites": [["Zn", "4a", 0.0836, 0.1244, 0], ["Si", "4a", 0.0725, 0.6251, 0.0009], ["N", "4a", 0.0549, 0.5983, 0.3461], ["N", "4a", 0.1081, 0.1524, 0.406]], "relaxed_in": "r²SCAN", "starting_structure": "a calculated one from the Materials Project", "before_relaxation": {"space_group": "Pna2_1", "cell": {"a": 5.239, "b": 6.252, "c": 5.025}, "sites": [["Zn", "4a", 0.0835, 0.1244, 0], ["Si", "4a", 0.0727, 0.6251, 0.0006], ["N", "4a", 0.0557, 0.5985, 0.3462], ["N", "4a", 0.108, 0.1522, 0.4054]]}}, "values": {"volume_Å3_per_atom": 10.25, "density_g_per_cm3": 4.92, "formation_energy_eV_per_atom": -0.966, "band_gap_eV": 3.87, "least_direct_gap_eV": 4.16, "magnetic_order": "none"}, "notes_on_the_results": {"notes": ["Relaxed ZnSiN₂: space group Pna2_1, 16 atoms in the primitive cell, 10.25 Å³ per atom, 4.92 g/cm³", "Neighbours: Zn has 4 N (1 at 2.03 and 3 at 2.05 Å) [ZnN₄ tetrahedron, angles 105 to 117°]. Si has 4 N (1 at 1.73, 1 at 1.74 and 2 at 1.75 Å) [SiN₄ tetrahedron]. N1 has 2 Si at 1.73 and 1.74 Å (123° apart) and 2 Zn at 2.03 and 2.05 Å. N2 has 2 Si at 1.75 Å (121° apart) and 2 Zn at 2.05 Å. The shortest Zn–Si distance is 2.99 Å, Si–Si 3.05 Å and Zn–Zn 3.05 Å.", "Formation energy: −0.966 eV per atom, from hcp Zn (space group P6_3/mmc), Si (space group Fd-3m) and N₂ molecules.", "Magnetism: no moments survive from a start with parallel spins.", "Band gap (r²SCAN): 3.87 eV, indirect, from the zone-boundary point k = (0, 0.5, 0.5) to Γ. The least direct gap is 4.16 eV, at Γ. Here k is in the reciprocal axes of the conventional cell."]}, "run_times": {"this_calculation": ["ABINIT, r²SCAN single point, 2 runs (16 atoms): 3.3 min (120 k-points) and 3.5 min (36 k-points, spin-polarised, light settings) on 16 vCPUs (AMD EPYC).", "The learned potential PET-OMat, finite-difference Hessian to precondition DFT's relaxation (16 atoms): 5 s on 4 vCPUs (AMD EPYC).", "ABINIT, r²SCAN relaxation (16 atoms, 36 k-points, 2 steps): 3.4 min on 16 vCPUs (AMD EPYC).", "ABINIT, r²SCAN single point with band energies (16 atoms, 72 k-points, bands at 146 k-points): 32 min on 16 vCPUs (AMD EPYC).", "Together these used 11 vCPU-hours."]}}